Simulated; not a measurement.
{"formula": "In8Ga2Sn", "space_group": "C2/m", "property": "Bader charges", "method": {"name": "r²SCAN, with Bader's analysis of the density", "program": "our DFT code", "known_error": "In our tests on over 100 crystals, our DFT code's and VASP's mean charges of an element differed by 0.01 e in the median, and by about 0.3 e at most, in perchlorates, where our DFT code's match a calculation with all the electrons."}, "notes": ["Sites are numbered by element in the order of the structure's list, and are given only where an element's atoms differ by 0.05 e or more.", "A Bader charge is not an oxidation state: in a salt it's usually smaller, and in an alloy it also counts how the atoms share the space.", "Our own script averages the atoms' charges, and gives any maximum of the density on a bond between two like atoms of a non-metal or metalloid to those atoms.", "Electrons between the atoms, as in an electride, count as an atom's unless the density has a maximum there.", "The values leave out spin–orbit coupling.", "The remaining notes are on the crystal's structure and ground state.", "r²SCAN puts grey tin, the reference for Sn, about 0.1 eV per atom too far below white tin, the metal (against the real difference in Mehl et al., arXiv:2010.07168). So a metal's formation energy can be about 0.1 eV too high for each Sn atom, as our fit to measured intermetallics also finds, with a wide scatter. That changes its energy above the hull only where elemental Sn is a competing phase."], "values": {"mean_charges_e": {"In": 0.06, "Ga": -0.19, "Sn": -0.13}, "charges_of_unlike_sites_e": {"In1": 0.09, "In2": 0.02, "In3": 0.07}, "mean_basin_volumes_Å3": {"In": 25.8, "Ga": 21.5, "Sn": 29.8}}, "structure": {"cell": {"a": 16.238, "b": 6.311, "c": 5.678, "beta": 106.45}, "sites": [["In", "4i", 0.2012, 0, 0.0214], ["In", "4i", 0.4029, 0, 1.0005], ["In", "8j", 0.0953, 0.2492, 0.5124], ["Ga", "4i", 0.2546, 0, 0.5503], ["Sn", "2a", 0, 0, 0]], "relaxed_in": "r²SCAN", "starting_structure": "a calculated one from the Alexandria database"}, "ground_state": {"method": "r²SCAN", "program": "our DFT code", "energy_above_hull_meV_per_atom": 83, "magnetic_order": "none"}, "run_times": {"this_property": ["Our DFT code, r²SCAN single point with Bader charges (11 atoms, 336 k-points): 17 s on 16 vCPUs (AMD EPYC)."]}}